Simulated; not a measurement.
{"formula": "SiC", "space_group": "P3m1", "property": "band gap under pressure", "method": {"name": "r²SCAN, from cells of slightly less and more volume with the shape and atoms relaxed, at 0 K", "program": "our DFT code", "known_error": "In our tests of r²SCAN on nine mostly stiff crystals without moments, the gap's dE/d ln V was on average 1.0 eV from the measured one and its dE/dP 7 meV per GPa, though a soft crystal's error per GPa can be many times that."}, "notes": ["The remaining notes are on the crystal's structure and ground state.", "The gap in r²SCAN is typically 20 to 30% too narrow, by our tests."], "caution": "Some of these results are doubtful; see the notes after them.", "values": {"gap_slope_with_pressure_meV_per_GPa": 0.7, "gap_slope_with_log_volume_eV": -0.17, "least_direct_gap_slope_with_log_volume_eV": -0.42, "hydrostatic_bulk_modulus_GPa": 228}, "measured": ["Measured on SiC (zinc-blende (B3, 3C), F-43m): bulk modulus 221 GPa (powder, 300 K, in situ synchrotron XRD).", "Measured on SiC (phase not stated): bulk modulus 230.2 GPa (Birch-Murnaghan fit to 68.4 GPa with K0' = 4, diamond anvil cell compression).", "Measured on SiC (zinc-blende (B3, 3C), F-43m): bulk modulus 228 GPa (powder, 300 K, in situ synchrotron XRD).", "Measured on SiC (3C, F-43m): pressure slope of the gap -3.4 meV/GPa (reanalysed experimental data, absorption edge).", "Measured on SiC (3C, F-43m): pressure slope of the gap -3.4 meV/GPa (indirect gap, linear coefficient, optical absorption)."], "structure": {"cell": {"a": 3.078, "c": 47.85}, "sites": [["Si", "1a", 0, 0, 0], ["Si", "1a", 0, 0, 0.1053], ["Si", "1a", 0, 0, 0.2106], ["Si", "1a", 0, 0, 0.3159], ["Si", "1a", 0, 0, 0.5264], ["Si", "1a", 0, 0, 0.6842], ["Si", "1a", 0, 0, 0.8947], ["Si", "1b", "1/3", "2/3", 0.0527], ["Si", "1b", "1/3", "2/3", 0.2632], ["Si", "1b", "1/3", "2/3", 0.4211], ["Si", "1b", "1/3", "2/3", 0.6316], ["Si", "1b", "1/3", "2/3", 0.7368], ["Si", "1b", "1/3", "2/3", 0.8421], ["Si", "1c", "2/3", "1/3", 0.1579], ["Si", "1c", "2/3", "1/3", 0.3684], ["Si", "1c", "2/3", "1/3", 0.4737], ["Si", "1c", "2/3", "1/3", 0.579], ["Si", "1c", "2/3", "1/3", 0.7895], ["Si", "1c", "2/3", "1/3", 0.9474], ["C", "1a", 0, 0, 0.0395], ["C", "1a", 0, 0, 0.1447], ["C", "1a", 0, 0, 0.25], ["C", "1a", 0, 0, 0.3553], ["C", "1a", 0, 0, 0.5659], ["C", "1a", 0, 0, 0.7238], ["C", "1a", 0, 0, 0.9342], ["C", "1b", "1/3", "2/3", 0.0922], ["C", "1b", "1/3", "2/3", 0.3028], ["C", "1b", "1/3", "2/3", 0.4607], ["C", "1b", "1/3", "2/3", 0.671], ["C", "1b", "1/3", "2/3", 0.7763], ["C", "1b", "1/3", "2/3", 0.8816], ["C", "1c", "2/3", "1/3", 0.1975], ["C", "1c", "2/3", "1/3", 0.4079], ["C", "1c", "2/3", "1/3", 0.5132], ["C", "1c", "2/3", "1/3", 0.6185], ["C", "1c", "2/3", "1/3", 0.8291], ["C", "1c", "2/3", "1/3", 0.987]], "relaxed_in": "r²SCAN", "starting_structure": "a measured one from the Crystallography Open Database"}, "ground_state": {"method": "r²SCAN", "program": "our DFT code", "energy_above_hull_meV_per_atom": 0, "band_gap_eV": 2.34, "magnetic_order": "none"}, "notes_on_the_results": {"notes": ["With 2% less and more volume (steps of 0.02 in ln V), and the shape and atoms relaxed, the pressure changes by +4.73 and −4.38 GPa, which is a bulk modulus of 228 GPa. Each 1% of volume changes a by 0.33% and c by 0.33%.", "The r²SCAN gap changes by +3 meV when squeezed and by −3 meV when stretched, so dE/d ln V is −0.17 eV and dE/dP is 0.7 meV per GPa.", "The least direct gap changes by +8 meV when squeezed and by −9 meV when stretched, so its dE/d ln V is −0.42 eV and its dE/dP is 1.9 meV per GPa.", "A slope of under 1 eV in the volume is within the method's error, so even its sign is unsure.", "The remaining notes are on the crystal's structure and ground state.", "Another structure of this formula is level with the crystal within the error of its estimate. The estimate rests on a stored DFT result in VASP's r²SCAN, shifted by a fit to the scale of our DFT code's r²SCAN. Only the shift depends on a structure that a learned potential relaxed."]}, "run_times": {"this_property": ["Our DFT code, r²SCAN relaxation in a fixed cell, 5 runs (38 atoms, 144 k-points): from 16 s (2 steps) to 25 s (4 steps) on 16 vCPUs (AMD EPYC), summing to 1.7 min.", "Our DFT code, r²SCAN single point with band energies, 3 runs (38 atoms, 64 k-points, bands at 24 k-points): 14 to 16 s each on 16 vCPUs (AMD EPYC), summing to 44 s.", "Together these used 39 vCPU-minutes."]}}